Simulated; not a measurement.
{"formula": "ZnSn(SO4)3", "space_group": "R3c", "property": "band gap under pressure", "method": {"name": "r²SCAN, from cells of slightly less and more volume with the shape and atoms relaxed, at 0 K", "program": "dft", "known_error": "In our tests of r²SCAN on nine mostly stiff crystals without moments, the gap's dE/d ln V was on average 1.0 eV from the measured one and its dE/dP 7 meV per GPa, though a soft crystal's error per GPa can be many times that."}, "notes": ["The slopes leave out spin–orbit coupling, which can change them.", "The remaining notes are on the crystal's structure and ground state.", "The gap in r²SCAN is typically 20 to 30% too narrow, by our tests."], "caution": "Some of these results are doubtful; see the notes after them.", "structure": {"cell": {"a": 8.651, "c": 21.581}, "sites": [["Zn", "6a", 0, 0, -0.0067], ["Sn", "6a", 0, 0, 0.21], ["S", "18b", -0.0027, 0.2907, 0.1023], ["O", "18b", 0.0138, 0.1872, 0.7705], ["O", "18b", -0.0103, 0.1891, 0.0482], ["O", "18b", 0.1477, 0.4526, 0.8277], ["O", "18b", 0.161, 0.4606, 0.1048]], "relaxed_in": "r²SCAN", "starting_structure": "a calculated one from the Materials Project"}, "values": {"gap_slope_with_pressure_meV_per_GPa": 256, "gap_slope_with_log_volume_eV": -8.61, "least_direct_gap_slope_with_log_volume_eV": -8.61, "hydrostatic_bulk_modulus_GPa": 33.7}, "ground_state": {"method": "r²SCAN", "program": "dft", "energy_above_hull_meV_per_atom": 0, "band_gap_eV": 3.42, "band_gap_with_spin_orbit_eV": 3.43, "magnetic_order": "none"}, "notes_on_the_results": {"notes": ["With 0.5% less and more volume (steps of 0.005 in ln V), and the shape and atoms relaxed, the pressure changes by +0.172 and −0.165 GPa, which is a bulk modulus of 33.7 GPa. Each 1% of volume changes a by 0.22% and c by 0.56%.", "The r²SCAN gap changes by +44.9 meV when squeezed and by −41.2 meV when stretched, so dE/d ln V is −8.61 eV and dE/dP is 255.9 meV per GPa.", "The gap stays direct, so the least direct gap has nearly the same slope.", "The usual steps of 2%, with a looser tolerance on the forces, were set aside, since their modulus differed from the one that their energies imply. The cause may be numerical, but these results may also hold only for small changes of volume.", "Its elastic constants didn't settle whether the structure is mechanically stable, and these results are for it with its symmetry kept.", "The three cells that give the values were all relaxed in the DFT code. The run times, inputs and messages also cover those of the larger steps."]}, "run_times": {"this_property": ["r²SCAN relaxation in a fixed cell, 7 runs (34 atoms, 108 k-points): from 18 s (1 step) to 58 s (7 steps) on 16 vCPUs (AMD EPYC), summing to 4.9 min.", "r²SCAN single point with band energies, 3 runs (34 atoms, 3×3×3 k-mesh, bands at 24 k-points): 14 to 17 s each on 16 vCPUs (AMD EPYC), summing to 47 s.", "r²SCAN relaxation in a fixed cell, 5 runs (34 atoms, 108 k-points): from 2.5 min (6 steps) to 3.7 min (7 steps) on 4 vCPUs (Intel Xeon), summing to 15 min.", "r²SCAN single point with band energies, 3 runs (34 atoms, 3×3×3 k-mesh, bands at 24 k-points): 50 to 56 s each on 4 vCPUs (Intel Xeon), summing to 2.7 min.", "Together these used 2.7 vCPU-hours."]}}